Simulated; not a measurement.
{"formula": "Ca8Ir2Ga", "space_group": "C2/m", "property": "optical response and colour of a metal", "method": {"name": "r²SCAN", "program": "dft", "known_error": "In our tests on 21 metals, its reflectance near 633 nm missed the measured one by 4 percentage points in the median, but by 19 to 28 in copper, TiN and AuAl₂, and in an earlier test by 38 in VN."}, "notes": ["The spectrum is that of independent particles, without local fields or spin–orbit coupling. The free electrons' damping isn't calculated, but taken as 0.1 eV. The transitions between bands are smeared by 0.1 eV, and their lifetimes, which would smooth peaks and dips, are left out.", "A reflectance is a flat surface's at normal incidence, and the colour is that of its mirror reflection in daylight. They and ε are means over polarisations. The film is free-standing and has that mean ε, and the sunlight is AM1.5G. The sphere is far smaller than the wavelength, and a value for a range is a mean over photon energy.", "The lowest plasmon is taken as the first energy at which ε₁ rises through zero with an ε₂ under 2, or under 5 if that zero is sharp. The strongest peak of energy loss can lie far higher. Over 8 eV ε₁ often grazes zero, so the plasmon can be many eV wide, and another zero could have counted. Its energy hasn't been tested against measurement."], "values": {"unscreened_plasma_energy_of_free_electrons_eV": 2.42, "least_unscreened_plasma_energy_over_polarisations_eV": 2.32, "polarisation_of_plasmon_and_onset": "in the direction in which the crystal conducts best", "lowest_plasmon_eV": 10.31, "interband_onset_eV": null, "reflectance_percent": {"450 nm": 47, "550 nm": 51, "633 nm": 56, "650 nm": 56}, "permittivity_at_633_nm": {"ε1": -4.7, "ε2": 13}, "interband_ε2": {"0.5 eV": 59, "0.75 eV": 28, "1 eV": 19, "1.25 eV": 21, "1.5 eV": 21, "2 eV": 13, "3 eV": 7.0, "5 eV": 4.2}, "plasmonic_quality_−ε1/ε2_at_633_nm": 0.35, "colour_CIELAB": {"L*": 77, "a*": 1, "b*": 5, "C*": 5}, "sunlight_absorbed_by_an_opaque_piece_percent": 45, "daylight_through_a_10_nm_film_percent": 37, "width_of_hyperbolic_range_eV": 0.0, "absorption_of_a_small_sphere_in_water_um2_per_um3": {"400 to 700 nm": 29, "700 to 1350 nm": 7.4}, "mean_interband_ε2_from_800_to_2500_nm": 26}, "structure": {"cell": {"a": 8.971, "b": 13.136, "c": 5.627, "beta": 103.52}, "sites": [["Ca", "4g", 0, 0.2427, 0], ["Ca", "4i", 0.3768, 0, 0.2044], ["Ca", "8j", 0.1936, 0.135, 0.581], ["Ir", "4h", 0, 0.3164, 0.5], ["Ga", "2a", 0, 0, 0]], "relaxed_in": "r²SCAN", "starting_structure": "a calculated one from the Alexandria database"}, "ground_state": {"method": "r²SCAN", "program": "dft", "energy_above_hull_meV_per_atom": 69, "magnetic_order": "none", "kind_of_order_is_decided_in_this_method": false}, "notes_on_the_results": {"notes": ["The free electrons' plasma energy is 2.42 eV (2.6 at 36° from c, 2.3 along b and 2.3 at 49° from a). The plasmon is given for light polarised in the direction in which the crystal conducts best. That polarisation's ε₁ first rises through zero at 1.15 eV, but with an ε₂ of 16 that is too damped to count as a plasmon. The lowest zero that is sharp, or has little loss, is the plasmon at 10.31 eV.", "For light polarised in the direction in which the crystal conducts best, the ε₂ of the transitions between bands is already over 1 at 0.3 eV, the lowest energy that is looked at, so no onset is given. A clear window, in which it stays under 1 just above the plasmon, is looked for only where the plasmon lies under 5 eV.", "At 633 nm, depending on the polarisation, the reflectance runs from 52 to 62%, a contrast of 9 points by the unrounded values.", "The absorption of a small sphere of it in water has no strong, clear peak between 0.5 and 5 eV, but rises to 105 μm² per μm³ by 5 eV. The sphere's plasmon needs ε₁ near −3.5 and a small ε₂.", "From 1.05 eV to 1.48 eV, ε₁ is negative for one polarisation and positive for another, and that is the widest of several such stretches. But to count as hyperbolic it has to be larger in size than ε₂ in both, and no such range is 0.05 eV wide. Within that stretch it comes nearest at 1.10 eV, where ε is −4.0 + 16i at 9° from a and 4.2 + 17i nearly perpendicular to the ab plane.", "The remaining notes are on the crystal's structure and ground state.", "The crystal's relaxation began in space group Cm with 11 atoms in the primitive cell, and ended within 0.03 Å of the higher symmetry of space group C2/m."]}, "run_times": {"this_property": ["r²SCAN single point with independent-particle optics (11 atoms, 200 k-points, 100-point k-mesh for the optics, 203 bands, k·p interpolation between the k-points): 73 s on 16 vCPUs (AMD EPYC)."]}}